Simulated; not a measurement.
{"formula": "Bi2ZnSnO6", "space_group": "P2_1/c", "property": "relaxed structure and formation energy", "method": {"name": "r²SCAN", "program": "dft", "known_error": "On oxides and halides in our tests, it missed measured formation enthalpies by 0.07 eV per atom and volumes by 1% on average. Its competing phases and elements may have used any of our builds. Put on one zero, their energies agreed within 0.13 meV per atom in nine of ten, but about one magnetic run in fifty ended in another state."}, "notes": ["A learned potential took the relaxation's first steps, and DFT finished it. No distortion of lower symmetry was looked for, except any that an order of spins or orbitals brings, so the crystal may be unstable against one.", "The values with spin–orbit coupling rest on a further run, with no atom moved. All the others leave it out. In our tests on four compounds of Pb, formation energies lay 0.12 eV per atom below measured enthalpies on average without the coupling, and 0.03 below with it.", "The hull is built from a list of measured and predicted phases of these elements, in the same method. Most of those were relaxed by a learned potential and then loosely by DFT, which in a few left the potential's cell as it was.", "Without spin–orbit coupling, which lowers free atoms of Tl, Pb, Bi and Po, the cohesive energy is too high.", "A label such as O1 counts that element's sites, in the structure's order.", "Our list of phases has no other structure of this formula, so none was compared.", "With spin–orbit coupling a gap in r²SCAN is usually too narrow, so it needn't be nearer the real one than the gap without."], "values": {"formation_energy_eV_per_atom": -1.474, "energy_above_hull_meV_per_atom": 72, "cohesive_energy_eV_per_atom": 4.11, "band_gap_eV": 3.35, "gap_is_direct": false, "least_direct_gap_eV": 3.42, "density_g_per_cm3": 9.02, "volume_Å3_per_atom": 12.85, "magnetic_order": "none", "formation_energy_with_spin_orbit_eV_per_atom": -1.375, "band_gap_with_spin_orbit_eV": 2.87, "least_direct_gap_with_spin_orbit_eV": 2.95, "dimensions_of_bonding": 3, "is_polar": false, "nearest_neighbours_Å": {"Sn–O": 2.07, "Zn–O": 2.1, "Bi–O": 2.23}, "neighbours": {"Bi": "8 O at 2.23 to 2.80 Å", "Zn": "6 O (2 at 2.10, 2 at 2.16 and 2 at 2.17 Å) [ZnO₆ octahedron, angles 87 to 93°]", "Sn": "6 O (2 at 2.07 and 4 at 2.08 Å) [SnO₆ octahedron]", "O1": "1 Sn at 2.08 Å, 1 Zn at 2.16 Å and 3 Bi (1 at 2.31, 1 at 2.73 and 1 at 2.79 Å)", "O2": "1 Sn at 2.07 Å, 1 Zn at 2.17 Å and 3 Bi (1 at 2.30, 1 at 2.74 and 1 at 2.80 Å)", "O3": "1 Sn at 2.08 Å, 1 Zn at 2.10 Å and 2 Bi at 2.23 and 2.55 Å"}, "shortest_distances_of_other_pairs_Å": {"Bi–Sn": 3.32, "Bi–Zn": 3.32, "Zn–Sn": 3.96, "Bi–Bi": 3.96}, "lowest_mixture_of_other_formulas": [{"formula": "Bi2Sn2O7", "space_group": "Cc", "share_of_atoms": 0.55, "formation_energy_eV_per_atom": -1.634, "structure_is_from": "OQMD"}, {"formula": "Bi2O3", "space_group": "P2_1/c", "share_of_atoms": 0.25, "formation_energy_eV_per_atom": -1.284, "structure_is_from": "the Materials Project"}, {"formula": "ZnO", "space_group": "P6_3mc", "share_of_atoms": 0.2, "formation_energy_eV_per_atom": -1.636, "structure_is_from": "the Materials Project"}], "energy_above_that_mixture_meV_per_atom": 72}, "structure": {"cell": {"a": 5.516, "b": 5.886, "c": 9.616, "beta": 124.58}, "sites": [["Bi", "4e", 0.2416, 0.0473, 0.751], ["Zn", "2a", 0, 0, 0], ["Sn", "2d", 0.5, 0, 0.5], ["O", "4e", 0.1352, 0.183, 0.4501], ["O", "4e", 0.2743, 0.6958, 0.4482], ["O", "4e", 0.3656, 0.036, 0.2506]], "relaxed_in": "r²SCAN", "before_relaxation": {"source": "a calculated one from the Alexandria database", "space_group": "P2_1/c", "cell": {"a": 5.589, "b": 5.967, "c": 9.712, "beta": 124.75}, "sites": [["Bi", "4e", 0.2403, 0.0527, 0.7503], ["Zn", "2a", 0, 0, 0], ["Sn", "2d", 0.5, 0, 0.5], ["O", "4e", 0.1345, 0.1816, 0.4495], ["O", "4e", 0.2718, 0.6956, 0.4461], ["O", "4e", 0.3672, 0.0408, 0.2501]]}}, "notes_on_the_results": {"notes": ["Through its 8 O, Bi shares faces with 1 Zn and 1 Sn, edges with 4 Bi, 2 Zn and 2 Sn, and corners with 6 Bi, 1 Zn and 1 Sn. Through its 6 O, Zn shares faces with 2 Bi, edges with 4 Bi, and corners with 2 Bi and 6 Sn. Through its 6 O, Sn shares faces with 2 Bi, edges with 4 Bi, and corners with 2 Bi and 6 Zn.", "The formation energy is relative to rhombohedral Bi, hcp Zn, grey Sn and O₂ molecules.", "No moments survive from a start with parallel spins.", "The band gap is indirect, from a point near k = (0.17, 0.43, −0.21) to a point near k = (0, 0.25, 0). At their nearest, the two edges' k-points lie 0.27 Å⁻¹ apart. The least direct gap lies at a point near k = (0, 0.27, 0). Here k is in the reciprocal axes of the conventional cell.", "Without spin–orbit coupling, a wide gap in r²SCAN of an oxide of Bi is typically within about 10% of the measured edge of absorption."]}, "run_times": {"relaxation_and_ground_state": ["The learned potential PET-MAD, first guess at the structure, which DFT may not use (20 atoms): 13 s on 4 vCPUs (AMD EPYC).", "r²SCAN single point, 2 runs (20 atoms): 10 s (24 k-points) and 19 s (36 k-points, spin-polarised) on 4 vCPUs (AMD EPYC).", "r²SCAN single point (20 atoms, 150 k-points): 9 s on 16 vCPUs (AMD EPYC).", "r²SCAN relaxation (20 atoms, 36 k-points, 6 steps): 9 s on 16 vCPUs (AMD EPYC).", "r²SCAN single point with band energies, 3 runs (20 atoms, 36 k-points): from 8 s (bands at 39 k-points) to 11 s (bands at 64 k-points) on 16 vCPUs (AMD EPYC), summing to 30 s.", "r²SCAN+SOC single point with band energies, 2 runs (20 atoms, 24 k-points): 15 s (with a search for the band edges over many further k-points) and 18 s (bands at 15 k-points) on 16 vCPUs (AMD EPYC).", "Together these used 24 vCPU-minutes."]}}